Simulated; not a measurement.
{"formula": "La2Ag4InAl3", "space_group": "P-4m2", "property": "plasma frequency and Fermi velocity", "method": {"name": "r²SCAN", "program": "The DFT code and BoltzTraP2 26.3.1", "known_error": "In our tests on 28 metals, its plasma frequencies missed the measured ones by 13% in the median and were mostly too high, most of all in the magnets Fe and FeSn, at 1.7 and 2.6 times the measured."}, "notes": ["BoltzTraP2 interpolated the bands from 1518 irreducible k-points. The sums over the Fermi surface are at 300 K, without spin–orbit coupling. The plasma frequency is Drude's, unscreened. All electrons are taken to have one mean free path λ, which isn't calculated. Correlations that make electrons heavier are left out."], "values": {"plasma_frequency_eV": 4.79, "rms_fermi_velocity_1e5_m_per_s": 5.66, "resistivity_times_mean_free_path_1e-16_ohm_m2": 13.2, "lowest_plasma_frequency_eV": 4.31, "highest_plasma_frequency_eV": 5.01, "resistivity_times_mean_free_path_along_best_axis_1e-16_ohm_m2": 11.8, "resistivity_times_mean_free_path_along_worst_axis_1e-16_ohm_m2": 17.5}, "structure": {"cell": {"a": 4.473, "c": 11.054}, "sites": [["La", "2g", 0, 0.5, 0.2435], ["Ag", "1a", 0, 0, 0], ["Ag", "1b", 0.5, 0.5, 0], ["Ag", "2g", 0, 0.5, 0.6435], ["In", "1c", 0.5, 0.5, 0.5], ["Al", "1d", 0, 0, 0.5], ["Al", "2g", 0, 0.5, 0.8748]], "relaxed_in": "r²SCAN", "starting_structure": "a calculated one from the Alexandria database"}, "ground_state": {"method": "r²SCAN", "program": "dft", "energy_above_hull_meV_per_atom": 51, "magnetic_order": "none"}, "notes_on_the_results": {"notes": ["The plasma frequency is 5.01 eV in the ab plane and 4.31 along c, with a root mean square of 4.79. On their own k-mesh, these sums have 0.60 states per eV and atom at the Fermi level.", "The resistivity times λ is 11.8 × 10⁻¹⁶ Ω m² in the ab plane and 17.5 along c, with a harmonic mean of 13.2."]}, "run_times": {"this_property": ["r²SCAN single point with band energies (10 atoms, 196 k-points, bands at 50 k-points): 29 s on 4 vCPUs (AMD EPYC).", "r²SCAN single point with band energies, 9 runs (10 atoms, 196 k-points): from 13 s (bands at 105 k-points) to 37 s (bands at 759 k-points) on 16 vCPUs (AMD EPYC), summing to 4.1 min.", "BoltzTraP2, band interpolation and Boltzmann transport, 5 runs (10 atoms, 7 bands): from 4 s (50 irreducible k-points) to 17 s (1,518 irreducible k-points) on 4 vCPUs (Intel Xeon), summing to 39 s.", "Together these used 70 vCPU-minutes."]}}